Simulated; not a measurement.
{"formula": "KI", "space_group": "Fm-3m", "property": "sound speeds, the Debye temperature, and rough estimates of the thermal conductivity", "method": {"name": "Christoffel's equation for sound, starting from the crystal as relaxed in vdW-DF3-opt2", "program": "VASP 6.6.1", "run_in": "vdW-DF3-opt2", "by_quantity": ["Debye temperature, longitudinal speed of sound, transverse speed of sound: vdW-DF3-opt2, from the elastic constants"], "in_general": "The elastic constants, from strained cells in the ground state's own method, give the speeds and the Debye temperature. Cahill's model gives the conductivity of a glass, and Slack's formula a rough one for the crystal, with no scattering calculated and the anharmonicity guessed from Poisson's ratio. In our test on 51 measured crystals, with r²SCAN's elastic constants, Slack's was typically off by a factor of 2.6, either way. The ground state's own program gives the stresses. Our own scripts fit the elastic constants to them, and apply the published formulas."}, "structure": {"cell": {"a": 6.985}, "sites": [["K", "4a", 0, 0, 0], ["I", "4b", 0.5, 0.5, 0.5]], "relaxed_in": "vdW-DF3-opt2", "starting_structure": "a measured one from the Crystallography Open Database"}, "values": {"longitudinal_sound_speed_of_a_polycrystal_in_km/s": 2.67, "shear_sound_speed_of_a_polycrystal_in_km/s": 1.47, "Debye_mean_of_the_sound_speeds_in_km/s": 1.54, "highest_sound_speed_in_any_direction_in_km/s": 3.31, "lowest_sound_speed_in_any_direction_in_km/s": 1.06, "acoustic_impedance_of_a_polycrystal_in_MRayl": 8.6, "Debye_temperature_from_the_elastic_constants_in_K": 131, "least_lattice_thermal_conductivity_at_300_K_by_Cahill's_model_in_W/(m_K)": 0.25, "lattice_thermal_conductivity_at_300_K_by_Slack's_formula_in_W/(m_K)": 1.6}, "notes_on_the_results": {"notes": ["Sound, from the elastic constants by VASP's vdW-DF3-opt2: in a polycrystal 2.67 km/s lengthwise and 1.47 in shear, from a bulk modulus of 13.6 GPa, a shear modulus of 7.0 GPa and a density of 3.24 g/cm³. Its acoustic impedance is 8.6 MRayl.", "The three waves' speeds in km/s are 3.31, 1.06 and 1.06 along a. Over all directions they range from 1.06 to 3.31.", "Debye temperature: 131 K, from a mean speed of 1.54 km/s, which is over the single crystal's directions and weights the slowest waves most.", "Cahill's model gives 0.25 W/(m K) at 300 K for the conductivity that its lattice would have as a glass, which is roughly the least that it could have.", "Slack's formula gives 1.6 W/(m K) at 300 K, for 2 atoms in the primitive cell and a Grüneisen parameter of 1.66, which is only guessed from Poisson's ratio, 0.28. No scattering of phonons was calculated."]}, "run_times": {"this_calculation": ["The learned potential PET-OMat, finite-difference Hessian to precondition DFT's relaxation, 2 runs (2 atoms): 1 s each on 4 vCPUs (AMD EPYC).", "VASP, vdW-DF3-opt2 relaxation in a fixed cell for the elastic constants, 2 runs (2 atoms, 6×6×6 k-mesh, 1 step): 19 to 38 s each on 16 vCPUs.", "Together these used 15 vCPU-minutes."]}}